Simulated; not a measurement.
{"formula": "MnFe6Al5", "space_group": "Cmmm", "property": "Raman spectrum", "method": {"name": "harmonic modes at Γ, from force constants by displacements in r²SCAN", "program": "The DFT code, with our own scripts for the modes and their symmetries", "known_error": "In our tests on 8 metals, half of 23 measured Raman lines were met within 2.1%, but three were 13 to 15% off."}, "notes": ["The lines' areas aren't calculated.", "Scattering by magnons is left out.", "The k-points can move a metal's low modes far: in our tests a denser mesh raised one by half in one metal, and made a large imaginary one real in another.", "Wavevectors q are in the reciprocal axes of the conventional cell.", "The remaining notes are on the crystal's structure and ground state.", "r²SCAN puts the magnetic metals Cr, Fe and Co too low in energy beside many of their compounds, so one that has been made can seem unstable, most of all where that element is among its competing phases.", "r²SCAN can give a metal moments that are too large, or that the real one lacks, and can choose the wrong order."], "caution": "Some of these results are doubtful; see the notes after them.", "values": {"lines_allowed_by_symmetry": 15, "strongest_line_cm-1": null, "strongest_line_percent_of_area": null, "strongest_line_efficiency_1e-9_per_cm_per_sr": null, "total_efficiency_1e-9_per_cm_per_sr": null, "lines": [{"frequency_cm-1": 107, "symmetry": "B1g", "kinetic_energy_and_motion": "Fe 69%, Al 31%"}, {"frequency_cm-1": 125, "symmetry": "Ag", "kinetic_energy_and_motion": "Fe 87%"}, {"frequency_cm-1": 171, "symmetry": "Ag", "kinetic_energy_and_motion": "Fe 91%"}, {"frequency_cm-1": 189, "symmetry": "B3g", "kinetic_energy_and_motion": "Fe 90%"}, {"frequency_cm-1": 194, "symmetry": "Ag", "kinetic_energy_and_motion": "Fe 88%"}, {"frequency_cm-1": 223, "symmetry": "B3g", "kinetic_energy_and_motion": "Fe 91%"}, {"frequency_cm-1": 230, "symmetry": "B2g", "kinetic_energy_and_motion": "Fe 100%"}, {"frequency_cm-1": 231, "symmetry": "B3g", "kinetic_energy_and_motion": "Fe 99%"}, {"frequency_cm-1": 236, "symmetry": "B2g", "kinetic_energy_and_motion": "Fe 100%"}, {"frequency_cm-1": 276, "symmetry": "B3g", "kinetic_energy_and_motion": "Al 90%"}, {"frequency_cm-1": 298, "symmetry": "B1g", "kinetic_energy_and_motion": "Al 100%"}, {"frequency_cm-1": 311, "symmetry": "Ag", "kinetic_energy_and_motion": "Al 81%, Fe 19%"}, {"frequency_cm-1": 338, "symmetry": "Ag", "kinetic_energy_and_motion": "Al 85%, Fe 15%"}, {"frequency_cm-1": 360, "symmetry": "B1g", "kinetic_energy_and_motion": "Al 69%, Fe 31%"}, {"frequency_cm-1": 383, "symmetry": "B3g", "kinetic_energy_and_motion": "Al 90%"}], "optical_modes_by_where_symmetry_allows_them": {"Raman": "5Ag + 3B1g + 2B2g + 5B3g", "infrared": "6B1u + 6B2u + 5B3u", "neither Raman nor infrared": "Au"}}, "structure": {"cell": {"a": 4.28, "b": 12.821, "c": 5.503}, "sites": [["Mn", "2a", 0, 0, 0], ["Fe", "4l", 0, 0.5, 0.2628], ["Fe", "8n", 0, 0.1664, 0.2431], ["Al", "2d", 0, 0, 0.5], ["Al", "4i", 0, 0.3382, 0], ["Al", "4j", 0, 0.3296, 0.5]], "relaxed_in": "r²SCAN", "starting_structure": "a calculated one from the Alexandria database"}, "ground_state": {"method": "r²SCAN", "program": "dft", "energy_above_hull_meV_per_atom": 108, "magnetic_order": "antiferromagnetic"}, "notes_on_the_results": {"notes": ["In r²SCAN the crystal has no gap, so any laser would be in resonance.", "Its harmonic spectrum, by frozen waves, has a mode of 37i cm⁻¹ at q = (1/2, 0, 0), so the crystal may distort at 0 K, and all of this is for the undistorted structure. r²SCAN can invent an imaginary mode in a magnetic metal: in our test it gave a stable ferromagnet (hcp Co) a large one, in two programs.", "The remaining notes are on the crystal's structure and ground state.", "Against the structure on which the magnetic orders were first compared, the lowest one's relaxation strains the crystal by up to 1.6% and shifts atoms by up to 0.14 Å."]}, "run_times": {"this_property": ["r²SCAN finite-difference Γ-point phonons with their ground state (24 atoms, 294 k-points, spin-polarised): 1.8 h on 16 vCPUs (Intel Xeon)."]}}